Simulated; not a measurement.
{"formula": "Sr(OH)I", "space_group": "Pnma", "property": "orbital make-up of the electronic states", "method": {"name": "r²SCAN, with Löwdin's projections of the states", "program": "our DFT code", "known_error": "In our tests on 61 crystals, our DFT code and VASP agreed within 0.05 eV on a centre and 1 point on a share nine times in ten, but another choice of orbitals often changes a share by 10 to 60% of itself, and typically moves a centre by 0.1 eV, or by 0.3 for an early metal's d and 0.7 for a metal's p."}, "notes": ["Our DFT code projects the states on free atoms' orbitals, made orthogonal by Löwdin's method, and our own script averages over energy, so counts and shares are approximate.", "A shell's centre is the mean energy of the middle 80% of its filled states, over all its element's atoms, and its marks are the means around their 10% and 90% points. Its count includes its share of the bonds, so a formally empty shell has one too.", "What a shell has below the lowest energy that is counted, as in the 2s bands of N, O and F, is left out, so its count can be short.", "Energies are from the valence-band top, and states are counted down to −12 eV. A shell may have gaps between its marks, so its centre is a mean and needn't be a level. Weight in a distant band can pull a mark far out, and the centre too.", "The shares of the highest filled and the lowest empty state are means over any states that are degenerate with them. Those within 0.3 eV can differ, since a flatter band nearby can outweigh that state.", "The empty d shell of Sr is projected on for the shares, and not for the counts.", "The d shell of Sr is wide enough to take in part of the neighbours' states, so its weight in the filled states can be too high.", "These states are calculated without spin–orbit coupling, which would split I 5p.", "The remaining notes are on the crystal's structure and ground state.", "The gap in r²SCAN is typically 20 to 30% too narrow, by our tests.", "With spin–orbit coupling a gap in r²SCAN is usually too narrow, so it needn't be nearer the real one than the gap without."], "caution": "Some of these results are doubtful; see the notes after them.", "values": {"filled_shells": {"O 2p": {"electrons_per_atom": 5.2, "centre_eV": -2.41, "lower_mark_eV": -5.2, "upper_mark_eV": -1.0}, "H 1s": {"electrons_per_atom": 0.3, "centre_eV": -5.16, "lower_mark_eV": -5.3, "upper_mark_eV": -4.8}, "I 5p": {"electrons_per_atom": 5.7, "centre_eV": -1.05, "lower_mark_eV": -2.1, "upper_mark_eV": -0.3}}, "shares_within_0.3_eV_of_the_valence_band_top_percent": {"I 5p": 89, "O 2p": 7, "Sr 4d": 3, "the rest": 1}, "shares_within_0.3_eV_of_the_conduction_band_bottom_percent": {"Sr 4d": 6, "H 1s": 6, "I 5p": 2, "O 2p": 2, "the rest": 83}, "shares_of_the_highest_filled_state_percent": {"I 5p": 97, "Sr 4d": 3}, "shares_of_the_lowest_empty_state_percent": {"H 1s": 5, "Sr 4d": 5, "O 2p": 2, "the rest": 88}}, "structure": {"cell": {"a": 7.754, "b": 4.26, "c": 10.823}, "sites": [["Sr", "4c", 0.1779, 0.25, 0.0792], ["O", "4c", 0.3678, 0.25, 0.4692], ["H", "4c", 0.2834, 0.25, 0.4037], ["I", "4c", 0.4736, 0.25, 0.8203]], "relaxed_in": "r²SCAN", "starting_structure": "a calculated one from the Materials Project"}, "ground_state": {"method": "r²SCAN", "program": "our DFT code", "energy_above_hull_meV_per_atom": 0, "magnetic_order": "none"}, "notes_on_the_results": {"notes": ["The rest of the states lies in shells that aren't named, such as most elements' outer s, or in no orbital, as between the atoms. At the conduction-band bottom it is so large that the named shells are a poor description. Most metals' empty p shells aren't projected on, so their neighbours' counts and shares take in part of that weight."]}, "run_times": {"this_property": ["Our DFT code, r²SCAN single point with density of states, 2 runs (16 atoms, 72 k-points, 455-point k-mesh for the density of states): 22 s each on 16 vCPUs (AMD EPYC).", "Of these, the runs added for the analysis of the shells (methods run: r²SCAN) used 5.9 vCPU-minutes.", "Of these, the runs added for the analysis of the band edges (methods run: r²SCAN) used 5.9 vCPU-minutes.", "A calculation may also rest on runs that weren't added for it."]}}